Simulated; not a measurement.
{"material": "amorphous Si₁₆Se₈₄", "family": "selector and phase-change alloys", "design": {"base": "Se", "second": "Si", "second_percent": 16, "third": null, "third_percent": 0, "fourth": null, "fourth_percent": 0}, "nominal_atomic_percent": {"Se": 84.0, "Si": 16.0}, "method": "One cell of this glass, which learned potentials quenched from the melt and DFT then relaxed. One cell's values scatter about the glass's. The melts were cooled under a load, which was chosen to bring six trial glasses near their measured densities. So fast a quench leaves more disorder than a real glass has, and the composition may really crystallise or unmix. VASP then calculated the cells in r²SCAN+rVV10 at one k-point, without spin. A cell counts as relaxed if no force is over 0.15 eV/Å. A learned potential proposes how the ions follow a strain or a field, and directions in which it slides are pinned. That can leave one cell's modulus a fifth too high. The moduli are Voigt's averages, an upper bound. Neighbours are counted within 0.4 Å of the sum of their covalent radii but not across four-membered rings, and their means are over the atoms. The mean bond length averages each kind of bond's median. The formation energy is from the elements' crystals and molecules, whose runs had their own cutoff and k-meshes, with no correction. The electrons' responses are plain r²SCAN's. The spectrum is of independent electrons on a finer mesh, with the empty bands raised by HSE06's shift. Tauc's line is fitted where α is 100,000 to 400,000 per cm. The index is at 1550 nm, from that spectrum alone. The index leaves out the defects' absorption, below the Tauc gap or under 0.25 eV in r²SCAN. A nearly gapless cell's index can be a fifth from the others'.", "check_against_measurements": {"summary": "Against measurements on chalcogenide films and glasses, this method's mean error, and its root-mean-square error in a change, were: density 3% low and 4% (32 cases, and 1 with no value); Young's modulus 14% low and 20% (32 cases); index 7% high and 11% (18 cases); dielectric constant κ 4% high and 24% (8 cases, and 2 with no value); Tauc gap 22% low and 29% (27 cases). Over amorphous materials of all sorts, they were 1% high and 2% for 50 bond lengths, and 1% high and 13% for 53 coordination numbers. Between like materials the Tauc gap did no better than predicting no change. There were too few cases to judge dielectric constant κ. No formation energy or thermal conductivity was compared.", "properties": {"density": {"bar": "met", "least_change_taken_as_resolved": "10%"}, "Young's modulus": {"bar": "missed, with an error in a change of 20%, against a bar of 13% and 44% for predicting no change", "least_change_taken_as_resolved": "22%"}, "refractive index": {"bar": "missed, with an error in a change of 11%, against a bar of 3.5% and 22% for predicting no change", "least_change_taken_as_resolved": "13%"}, "mean bond length": {"bar": "missed, with an error in a change of 2.7% among films, against a bar of 2% and 22% for predicting no change", "least_change_taken_as_resolved": "4%"}, "mean coordination number": {"bar": "missed, with an error in a change of 13% (15% among films), against a bar of 10% and 69% for predicting no change", "least_change_taken_as_resolved": "17%"}}, "failed": {"Tauc gap, between like materials": "an error in a change of 29%, against a bar of 9% and 24% for predicting no change"}}, "atoms_in_the_cell": {"Se": 84, "Si": 16}, "density_g_per_cm3": 3.753, "youngs_modulus_gpa": 11.22, "mean_coordination": 2.34, "mean_bond_length_angstrom": 2.325, "formation_energy_ev_per_atom": -0.142, "static_dielectric_constant": 6.889, "refractive_index": 2.423, "tauc_gap_ev": 1.494, "bulk_modulus_gpa": 9.412, "shear_modulus_gpa": 4.311, "electronic_dielectric_constant": 5.795, "hse06_gap_between_levels_at_gamma_ev": 1.702, "failures": [], "structure_from_the_learned_potential": {"cubic_cell_side_angstrom": 14.52, "positions_angstrom": {"Se": [[6.836, 3.339, 2.225], [8.37, 13.187, 4.563], [4.789, 11.754, 9.649], [6.42, 7.037, 0.024], [11.609, 5.006, 0.515], [3.508, 3.61, 11.311], [13.96, 7.99, 9.538], [9.904, 3.931, 7.593], [4.692, 8.624, 3.126], [4.091, 3.175, 5.852], [7.624, 2.782, 10.274], [11.634, 2.036, 12.736], [11.978, 8.44, 1.077], [9.456, 2.09, 8.879], [0.178, 7.359, 12.592], [1.677, 8.236, 8.777], [11.419, 11.166, 3.999], [5.271, 9.924, 12.751], [2.443, 14.383, 5.943], [13.634, 11.583, 9.678], [6.508, 7.54, 7.818], [4.793, 14.123, 12.669], [8.607, 8.966, 2.253], [8.636, 1.017, 4.415], [10.876, 12.184, 1.789], [7.294, 10.888, 1.794], [10.075, 7.647, 9.968], [3.591, 10.808, 1.301], [4.748, 5.521, 13.991], [4.865, 0.755, 3.492], [2.562, 0.465, 0.601], [7.924, 1.449, 12.196], [11.338, 7.391, 3.11], [14.369, 1.396, 3.725], [3.71, 2.568, 0.355], [12.194, 6.45, 6.755], [0.714, 1.976, 12.003], [3.911, 4.85, 7.426], [13.797, 13.797, 14.204], [14.075, 1.851, 7.457], [0.707, 8.894, 3.18], [0.115, 3.92, 6.452], [3.176, 8.24, 10.578], [6.501, 8.374, 10.048], [2.085, 11.783, 11.909], [5.274, 5.056, 11.672], [7.626, 14.281, 1.104], [7.257, 10.061, 5.549], [11.567, 13.071, 5.312], [10.693, 6.979, 12.099], [6.195, 5.246, 8.044], [14.512, 3.044, 0.596], [13.756, 12.982, 6.269], [0.009, 5.248, 11.642], [5.912, 6.866, 4.234], [9.061, 6.709, 5.305], [0.92, 6.797, 0.265], [4.684, 12.196, 4.273], [11.927, 11.839, 11.266], [1.095, 12.674, 2.985], [5.564, 1.147, 9.011], [7.831, 12.596, 8.424], [0.066, 10.48, 0.078], [3.858, 9.627, 6.767], [10.237, 13.062, 13.699], [13.037, 9.783, 8.337], [10.117, 13.066, 8.271], [14.429, 5.267, 3.245], [10.839, 13.743, 10.402], [8.385, 5.759, 0.178], [3.361, 4.139, 3.751], [1.853, 4.887, 10.196], [6.981, 13.892, 11.787], [9.029, 5.324, 12.521], [0.416, 0.115, 10.623], [11.738, 5.165, 8.64], [8.577, 9.47, 10.145], [6.792, 0.041, 7.486], [2.47, 0.07, 9.49], [11.439, 3.713, 4.123], [10.52, 8.064, 6.64], [1.79, 10.562, 6.009], [3.676, 9.029, 14.231], [11.291, 1.287, 1.585]], "Si": [[5.057, 10.038, 4.883], [8.685, 12.637, 2.316], [4.629, 2.766, 2.463], [3.712, 10.401, 11.143], [11.64, 0.188, 14.128], [3.591, 13.216, 10.933], [14.24, 8.505, 1.172], [1.385, 10.683, 1.921], [13.709, 3.46, 4.436], [7.028, 1.148, 2.825], [12.195, 5.316, 2.7], [0.229, 0.453, 5.768], [12.254, 2.849, 0.252], [0.601, 1.101, 14.118], [2.47, 12.393, 4.815], [7.723, 8.23, 4.26]]}}, "structure_relaxed_by_dft": {"cubic_cell_side_angstrom": 14.633, "positions_angstrom": {"Se": [[6.958, 3.333, 2.027], [8.284, 13.353, 4.593], [4.968, 11.803, 9.866], [6.565, 7.081, 14.512], [11.755, 5.054, 0.503], [3.528, 3.661, 11.37], [14.066, 8.18, 9.584], [10.234, 3.471, 7.564], [4.692, 8.719, 3.069], [4.184, 3.303, 5.808], [7.676, 2.886, 10.32], [11.75, 2.023, 12.836], [11.961, 8.484, 1.053], [9.789, 2.138, 9.364], [0.178, 7.422, 12.658], [1.667, 8.346, 8.787], [11.344, 11.352, 4.266], [5.213, 9.844, 12.926], [2.404, 14.559, 5.806], [13.52, 11.784, 9.841], [6.45, 7.738, 7.875], [4.726, 14.318, 12.69], [8.722, 9.1, 2.378], [8.789, 1.036, 4.369], [11.005, 12.384, 2.066], [7.435, 11.003, 1.78], [10.125, 7.612, 9.971], [3.48, 10.813, 1.26], [4.865, 5.555, 14.075], [5.022, 0.825, 3.5], [2.599, 0.482, 0.616], [8.022, 1.296, 12.333], [11.591, 7.465, 3.141], [13.994, 1.206, 3.914], [3.808, 2.532, 0.291], [12.221, 6.471, 6.794], [0.772, 1.94, 12.06], [4.015, 4.908, 7.444], [13.96, 13.925, 14.312], [14.311, 1.83, 7.617], [0.532, 9.02, 3.144], [0.089, 3.851, 6.454], [3.169, 8.309, 10.59], [6.577, 8.454, 10.132], [2.1, 11.8, 11.961], [5.312, 5.096, 11.74], [7.757, 14.388, 1.093], [7.182, 10.239, 5.552], [11.54, 13.06, 5.792], [10.84, 6.838, 12.046], [6.275, 5.405, 8.032], [0.027, 3.062, 0.548], [13.856, 13.018, 6.454], [14.627, 5.336, 11.635], [5.926, 6.999, 4.222], [9.01, 6.833, 5.419], [0.826, 6.892, 0.274], [4.611, 12.323, 4.116], [12.087, 11.746, 11.639], [0.986, 12.796, 2.92], [6.096, 1.499, 9.117], [8.202, 12.909, 8.376], [14.605, 10.577, 0.0], [3.815, 9.841, 6.722], [10.433, 13.123, 13.937], [13.058, 9.942, 8.432], [10.484, 13.217, 8.695], [14.545, 5.119, 3.284], [10.453, 13.471, 11.188], [8.528, 5.831, 0.131], [3.462, 4.175, 3.654], [1.885, 4.98, 10.262], [6.923, 14.065, 11.727], [9.213, 5.213, 12.626], [0.491, 0.04, 10.72], [11.735, 5.09, 8.594], [8.69, 9.468, 10.236], [7.336, 0.325, 7.546], [2.47, 14.552, 9.477], [11.429, 3.83, 4.137], [10.56, 8.111, 6.713], [1.748, 10.72, 5.939], [3.534, 8.989, 14.337], [11.404, 1.36, 1.578]], "Si": [[4.994, 10.185, 4.812], [8.765, 12.776, 2.393], [4.751, 2.789, 2.391], [3.765, 10.428, 11.252], [11.809, 0.205, 14.269], [3.581, 13.247, 10.995], [14.227, 8.615, 1.117], [1.264, 10.788, 1.869], [13.672, 3.388, 4.5], [7.172, 1.191, 2.783], [12.336, 5.352, 2.696], [0.147, 0.395, 5.892], [12.396, 2.889, 0.223], [0.654, 1.122, 14.205], [2.418, 12.541, 4.713], [7.732, 8.375, 4.331]]}}, "run_times": ["melt and quench on a learned NEP in LAMMPS, and an anneal on PET-MAD-S 1.6, 6 runs (100 atoms): 663 to 718 s each on 4 vCPUs (Intel Xeon).", "r²SCAN+rVV10 relaxation in VASP, 6 runs (100 atoms): 572 to 1,681 s each on 16 vCPUs (AMD EPYC, Intel Xeon).", "r²SCAN response to a field in VASP, 4 runs (100 atoms): 1,222 to 3,058 s each on 16 vCPUs (AMD EPYC, Intel Xeon).", "r²SCAN+rVV10 force constants in VASP, 4 runs (100 atoms): 695 to 868 s each on 16 vCPUs (AMD EPYC, Intel Xeon).", "r²SCAN+rVV10 elastic constants in VASP, 6 runs (100 atoms): 772 to 1,872 s each on 16 vCPUs (AMD EPYC, Intel Xeon).", "HSE06 levels in VASP, 4 runs (100 atoms): 186 to 275 s each on 16 vCPUs (AMD EPYC).", "r²SCAN optical spectrum in VASP, 4 runs (100 atoms): 591 to 948 s each on 16 vCPUs (AMD EPYC)."]}